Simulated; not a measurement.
{"formula": "ScMg2Ag", "space_group": "I4/mmm", "property": "orbital make-up of the electronic states", "method": {"name": "r²SCAN, with Löwdin's projections of the states", "program": "our DFT code", "known_error": "In our tests on 61 crystals, our DFT code and VASP agreed within 0.05 eV on a centre and 1 point on a share nine times in ten, but another choice of orbitals often changes a share by 10 to 60% of itself, and typically moves a centre by 0.1 eV, or by 0.3 for an early metal's d and 0.7 for a metal's p."}, "notes": ["Our DFT code projects the states on free atoms' orbitals, made orthogonal by Löwdin's method, and our own script averages over energy, so counts and shares are approximate.", "A shell's centre is the mean energy of the middle 80% of its filled states, over all its element's atoms, and its marks are the means around their 10% and 90% points. Its count includes its share of the bonds, so a formally empty shell has one too.", "Energies are from the Fermi level, and states are counted down to −12 eV, or −17 for Sc 3d. A shell may have gaps between its marks, so its centre is a mean and needn't be a level. Weight in a distant band can pull a mark far out, and the centre too.", "Densities of states are of both spins, and are converged to about 5%, except beside narrow peaks and in dips. Those at the Fermi level are averaged over about 0.1 eV, so beside a steep edge they take in its tail.", "The rest of the states lies in shells that aren't named, such as most elements' outer s, or in no orbital, as between the atoms. Most metals' empty p shells aren't projected on, so their neighbours' counts and shares take in part of that weight.", "The d shell of Sc is wide enough to take in part of the neighbours' states, so its weight in the filled states and at the Fermi level can be too high."], "caution": "The crystal's structure or ground state is in some doubt; see the notes after the results.", "structure": {"cell": {"a": 4.92, "c": 13.65}, "sites": [["Sc", "4e", 0, 0, 0.1386], ["Mg", "4c", 0, 0.5, 0], ["Mg", "4e", 0, 0, 0.3667], ["Ag", "4d", 0, 0.5, 0.25]], "relaxed_in": "r²SCAN", "starting_structure": "a calculated one from the Alexandria database"}, "values": {"filled_shells": {"Sc 3d": {"electrons_per_atom": 2.2, "centre_eV": -1.21, "lower_mark_eV": -4.4, "upper_mark_eV": -0.2}, "Ag 4d": {"electrons_per_atom": 9.8, "centre_eV": -5.32, "lower_mark_eV": -5.7, "upper_mark_eV": -4.8}}, "states_at_the_fermi_level_per_eV_per_atom": 0.52, "mean_states_per_eV_per_atom_in_ranges_from_the_fermi_level": {"−1.5 to 0 eV": 0.54, "−0.3 to 0 eV": 0.55, "0 to 0.3 eV": 0.44, "0 to 1.5 eV": 0.6}, "shares_at_the_fermi_level_percent": {"Sc 3d": 62, "Ag 4d": 2, "the rest": 36}, "states_at_the_fermi_level_per_eV_per_atom_of_its_element": {"Sc 3d": 1.3, "Ag 4d": 0.045}}, "ground_state": {"method": "r²SCAN", "program": "our DFT code", "energy_above_hull_meV_per_atom": 0, "magnetic_order": "none"}, "notes_on_the_results": {"notes": ["Within 1.5 eV of the Fermi level the density of states, per eV and atom and averaged over about 0.1 eV, is highest (0.98) at the upper end of that range. Within 1.5 eV of the Fermi level it is lowest (0.39) at +0.25 eV.", "The remaining notes are on the crystal's structure and ground state.", "The crystal's relaxation moved far from the starting structure."]}, "run_times": {"this_property": ["Our DFT code, r²SCAN single point with density of states (8 atoms, 8×8×8 k-mesh, 14×14×14 k-mesh for the density of states): 17 s on 16 vCPUs (AMD EPYC)."]}}